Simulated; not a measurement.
{"formula": "BiGaTe", "space_group": "Pm", "property": "orbital make-up of the electronic states", "method": {"name": "r²SCAN+rVV10, with Löwdin's projections of the states", "program": "our DFT code", "known_error": "In our tests on 61 crystals, our DFT code and VASP agreed within 0.05 eV on a centre and 1 point on a share nine times in ten, but another choice of orbitals often changes a share by 10 to 60% of itself, and typically moves a centre by 0.1 eV, or by 0.3 for an early metal's d and 0.7 for a metal's p."}, "notes": ["Our DFT code projects the states on free atoms' orbitals, made orthogonal by Löwdin's method, and our own script averages over energy, so counts and shares are approximate.", "A shell's centre is the mean energy of the middle 80% of its filled states, over all its element's atoms, and its marks are the means around their 10% and 90% points. Its count includes its share of the bonds, so a formally empty shell has one too.", "Energies are from the valence-band top, and states are counted down to −17 eV. A shell may have gaps between its marks, so its centre is a mean and needn't be a level. Weight in a distant band can pull a mark far out, and the centre too.", "The shares of the highest filled and the lowest empty state are means over any states that are degenerate with them. Those within 0.3 eV can differ, since a flatter band nearby can outweigh that state.", "The rest of the states lies in shells that aren't named, such as most elements' outer s, or in no orbital, as between the atoms.", "These states are calculated without spin–orbit coupling, which would split Bi 6p and Te 5p, and could mix or swap the make-up of the band edges.", "The remaining notes are on the crystal's structure and ground state.", "The ground state's two gaps alone don't show whether spin–orbit coupling has inverted the bands.", "Without spin–orbit coupling, the gap in r²SCAN+rVV10 of a compound of Pb, Bi or Po can be far wider than the real one, as it is in PbTe and Bi₂Te₃.", "With spin–orbit coupling a gap in r²SCAN+rVV10 is usually too narrow, unless the bands are inverted, so it needn't be nearer the real one than the gap without."], "structure": {"cell": {"a": 6.856, "b": 4.163, "c": 7.632, "beta": 106.73}, "sites": [["Bi", "1a", 0, 0, 0], ["Bi", "1b", 0.3189, 0.5, 0.0157], ["Ga", "1a", 0.0438, 0, 0.3646], ["Ga", "1b", 0.5022, 0.5, 0.3856], ["Te", "1a", 0.4261, 0, 0.5795], ["Te", "1b", 0.9066, 0.5, 0.5156]], "relaxed_in": "r²SCAN+rVV10", "starting_structure": "a calculated one from the Alexandria database"}, "values": {"filled_shells": {"Bi 6s": {"electrons_per_atom": 1.8, "centre_eV": -10.38, "lower_mark_eV": -12.1, "upper_mark_eV": -6.1}, "Bi 6p": {"electrons_per_atom": 3.1, "centre_eV": -2.02, "lower_mark_eV": -5.7, "upper_mark_eV": -0.7}, "Ga 4s": {"electrons_per_atom": 1.2, "centre_eV": -6.48, "lower_mark_eV": -11.7, "upper_mark_eV": -2.8}, "Ga 4p": {"electrons_per_atom": 1.9, "centre_eV": null, "lower_mark_eV": null, "upper_mark_eV": -1.3}, "Te 5s": {"electrons_per_atom": 1.7, "centre_eV": -11.19, "lower_mark_eV": -12.4, "upper_mark_eV": -6.5}, "Te 5p": {"electrons_per_atom": 4.2, "centre_eV": -2.78, "lower_mark_eV": -6.1, "upper_mark_eV": -1.0}}, "shares_within_0.3_eV_of_the_valence_band_top_percent": {"Bi 6p": 41, "Te 5p": 39, "Ga 4p": 10, "Ga 4s": 5, "Bi 6s": 2, "Te 5s": 1, "the rest": 2}, "shares_within_0.3_eV_of_the_conduction_band_bottom_percent": {"Bi 6p": 55, "Ga 4p": 13, "Te 5p": 11, "Ga 4s": 10, "Bi 6s": 3, "Te 5s": 2, "the rest": 5}, "shares_of_the_highest_filled_state_percent": {"Te 5p": 43, "Bi 6p": 34, "Ga 4p": 12, "Ga 4s": 6, "Bi 6s": 3, "Te 5s": 1, "the rest": 2}, "shares_of_the_lowest_empty_state_percent": {"Bi 6p": 52, "Ga 4p": 17, "Bi 6s": 9, "Te 5p": 9, "Ga 4s": 8, "Te 5s": 1, "the rest": 3}}, "ground_state": {"method": "r²SCAN+rVV10", "program": "our DFT code", "energy_above_hull_meV_per_atom": 50, "magnetic_order": "none"}, "notes_on_the_results": {"notes": ["Part of Ga 4p lies far down, among the s bands, which pull its lower mark down to −11.6 eV, and can pull its centre too, which comes out at −4.42 eV, so neither is given as a value."]}, "run_times": {"this_property": ["Our DFT code, r²SCAN+rVV10 single point with density of states (6 atoms, 96 k-points, 936-point k-mesh for the density of states): 38 s on 16 vCPUs (AMD EPYC)."]}}